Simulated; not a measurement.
{"formula": "Li3Al2", "space_group": "R-3m", "property": "relaxed structure and ground state", "method": {"name": "r²SCAN", "program": "VASP 6.6.1", "in_general": "The crystal is relaxed with density functional theory in VASP, a plane-wave PAW code, using r²SCAN, a meta-GGA functional, with spin. DFT starts from a learned potential's guess (PET-MAD or PET-OMat) where that lies near the starting structure, and from the starting structure too where the guess goes far. A few collinear magnetic orders are tried wherever a moment survives, and the relaxation keeps the starting symmetry unless such an order lowers it. All this is at 0 K, for perfectly ordered crystals, without zero-point energy, spin–orbit coupling, a Hubbard U or long-range dispersion forces. VASP gives the energies, forces and stresses, and our own optimiser moves the atoms and the cell, with the stress corrected for the finite cutoff."}, "values": {"volume_Å3_per_atom": 16.19, "density_g_per_cm3": 1.53, "formation_energy_eV_per_atom": -0.19, "cohesive_energy_eV_per_atom": 2.58, "band_gap_eV": 0.0, "magnetic_order": "none"}, "structure": {"cell": {"a": 4.457, "c": 14.115}, "sites": [["Li", "3a", 0, 0, 0], ["Li", "6c", 0, 0, 0.4033], ["Al", "6c", 0, 0, 0.1959]], "relaxed_in": "r²SCAN", "starting_structure": "a calculated one from the Materials Project", "before_relaxation": {"space_group": "R-3m", "cell": {"a": 4.434, "c": 14.119}, "sites": [["Li", "3a", 0, 0, 0], ["Li", "6c", 0, 0, 0.4022], ["Al", "6c", 0, 0, 0.1964]]}}, "notes_on_the_results": {"notes": ["Relaxed Li₃Al₂: space group R-3m, 5 atoms in the primitive cell, 16.19 Å³ per atom, 1.53 g/cm³", "Neighbours: Li1 has 6 Li at 2.76 Å and 8 Al (2 at 2.76 and 6 at 3.22 Å). Li2 has 7 Li (1 at 2.73, 3 at 2.76 and 3 at 3.24 Å) and 7 Al (3 at 2.74, 1 at 2.93 and 3 at 3.13 Å). Al has 3 Al at 2.70 Å and 11 Li at 2.74 to 3.22 Å.", "Formation energy: −0.190 eV per atom, from bcc Li (space group Im-3m) and fcc Al (space group Fm-3m).", "Cohesive energy: 2.58 eV per atom, from free atoms. The elements' own are Li 1.58, Al 3.60.", "Magnetism: no moments survive from a start with parallel spins.", "Band gap (r²SCAN): none, so it is a metal. The density of states at the Fermi level, averaged over about 0.1 eV, is 0.18 per eV per atom."]}, "run_times": {"this_calculation": ["VASP, r²SCAN single point, 2 runs (5 atoms): 75 s (675 k-points) and 84 s (4×4×4 k-mesh, spin-polarised, light settings) on 4 vCPUs.", "The learned potential PET-OMat, finite-difference Hessian to precondition DFT's relaxation, 2 runs (5 atoms): 10 s each on 4 vCPUs (AMD EPYC).", "VASP, r²SCAN relaxation (5 atoms, 245 k-points, 3 steps): 2.4 min on 4 vCPUs (AMD EPYC).", "VASP, r²SCAN relaxation (5 atoms, 675 k-points, 3 steps): 90 s on 16 vCPUs (AMD EPYC).", "VASP, r²SCAN single point with band energies (5 atoms, 675 k-points, bands at 165 k-points): 3.4 min on 4 vCPUs (AMD EPYC).", "Together these used 59 vCPU-minutes."]}}